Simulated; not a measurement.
{"subject": "A step of wet etching: the Si–C bond of Si(OH)₂F–CH₂SiH₃, attacked in water by NH₂O⁻, with 3 further water molecules", "context": "The cluster is a free molecule that stands for one site of SiC or SiCO, with no lattice to hold it. The etchant is met in alkalis with hydroxylamine. Clusters and etchants are crossed systematically, so this needn't be a workable etch, and one step's rate isn't a film's etch rate.", "cluster_smiles": "O[Si:1](O)(F)[CH2:2][SiH3]", "etchant_smiles": "[O-:3]N", "numbered_atoms": "1 is the centre, 2 leaves it, and 3 or an atom like it attacks. Protons on N, O, S and halogens are free to move, so the names are of the starting forms.", "total_charge": -1, "method": {"search": "A learned potential (OrbMol-v2), with a correction for the solvent that we fitted to DFT, searched at random for the complexes, intermediates and saddles, with protons passing directly or by way of the other molecules. It kept only paths on which the named etchant breaks the named bond, though a water may bind the centre too, and which leave the cluster's other bonds whole. So an attack by another of the molecules, on another bond or on a capping group may be faster. Most of that search ran on a quicker network that we taught to copy the potential, which then refined the lowest. All structures are closed shells, so no path by way of radicals, or of the solid's own electrons and holes, was searched.", "structures_and_vibrations": "B3LYP-D4 in PySCF, in a C-PCM continuum of water with SMD's radii (but at least 2 Å for metals), then converged the lowest candidates, followed each saddle downhill to both its ends by relaxations in short steps, and gave the vibrations, by differences of its forces. Its basis is def2-SVP on H to F, and def2-TZVP on heavier atoms without the main groups' f functions, with diffuse functions on N, chalcogens and halogens. Every structure, vibration and energy here is from DFT or beyond. ", "energies": "Final energies are single points by PySCF, in the def2-TZVPD basis with density fitting, in SMD's continuum of water at 25 °C, with SMD18's radii for Br and I and at least 2 Å for each metal. Elements past Kr have def2's scalar-relativistic core potentials, and there is no other relativity, no spin–orbit coupling and no counterpoise correction. The second continuum is C-PCM, with 1.2 times the van der Waals radii (1.32 Å for H, and at least 2.4 Å for metals) and no surface tensions. The values in a vacuum are on the same structures. There most ions with two or more negative charges don't bind their last electrons, which only the basis holds in. CCSD(T) is a composite estimate of its basis limit in a vacuum, with ωB97M-V's solvation energy added: Hartree–Fock in quadruple zeta, MP2's correlation extrapolated from triple and quadruple zeta (both by PySCF), and Psi4's DLPNO-CCSD(T) less its local MP2 in triple zeta, with its normal cut-offs, but for a tight one on pairs and looser ones on triples. The bases are jun-cc-pV(n+d)Z for H, B to F and Al to Cl, cc-pwCVnZ for the d block, and aug-cc-pwCVnZ less its highest diffuse shell for the heavier p block, with core potentials from Cu on. The d block's outer cores and the heavier p block's d shells are correlated, and other cores are frozen. On 14 small reactions of ours, the local approximation was 0.014 eV (0.6% of their mean size) from canonical CCSD(T) on average, and at most 0.04 eV (3%), and bound every complex a little too weakly.", "charges_and_bond_orders": "Charges, Wiberg's bond orders (both in intrinsic atomic orbitals) and frontier levels are ωB97M-V's in SMD. Atoms are numbered by their lines in that point's own structure, and angles are in degrees.", "free_energies": "A free energy adds to each method's energy the zero-point and thermal terms of a rigid rotor and harmonic oscillator, with Grimme's free-rotor entropy for soft modes, at 1 mol/L. Each state is the lowest arrangement that was found for it, with no symmetry number or entropy of conformers, so values are for one bond. Changes of conformer and of hydrogen bonds, the moves of protons away from an intermediate's centre or within the reactants' and products' complexes, and a metal's uptake of water are all taken to be fast.", "barriers_and_rates": "The barrier is the largest rise in free energy along the path, from the separate reactants, their complex, or any intermediate that is reached before that rise's top. B3LYP-D4, with estimated thermal terms, judges which minima off the path are so reached. But where such a minimum seemed deep enough to raise the barrier, and its way in lay within about 30 kJ/mol of that top, ωB97M-V at 25 °C settles it for all methods. Every method's barrier is along the path that is lowest by ωB97M-V, which needn't be its own lowest. Rates are Eyring's, with no tunnelling or recrossing. The continuum is that of pure water at 25 °C at every temperature, which is a rough stand-in for a hot or concentrated bath, and its own entropy is counted in the energy. Bringing molecules together costs a gas's entropy here, so a barrier from the separate reactants probably grows too fast with temperature, by roughly 15 kJ/mol in 100 K, and these rates give no reliable activation energy."}, "known_errors": "These calculations missed their check against measurements, in every method. On 31 measured rates of molecules in water, ωB97M-V's barriers are 13 kJ/mol (17%) off on average, which is over a hundredfold in rate. It orders 49 of 53 clearly different pairs of molecules' rates rightly, but its differences are about as far off as the measured ones are large. Against 19 etch rates of Si, Ge and their compounds, each taken as one site's barrier, it's 27 kJ/mol (30%) off, and orders only 16 of 21 clear pairs rightly, so it doesn't predict selectivities. Its 22 activation energies are 30 kJ/mol (51%) too low on average. No molecule tested an oxidation, fluoride's attack on Si, or any bond of Si or Ge but Si–O, and nothing tested HfO₂, ZrO₂, a low-k film or any III–V compound but AlN. In our own tests, three new searches in place of the one, with an earlier and less thorough way of following them up, moved 102 barriers by 4 kJ/mol (6%) on average, 13 of them by over 10, and by at most 26. Converging and vibrating the structures again in a triple-zeta basis on every atom moved 21 smaller cases' barriers by 1.2 kJ/mol (1.4%) on average, and by at most 4. The forces leave out the grid's response. Adding it, on a finer grid, moved 34 structures' free energies by 0.3 kJ/mol on average (0.4% of a typical barrier), and by at most 3.", "separate_reactants": {"about": "The zero of every level is the cluster alone at 1 mol/L, and the etchant together with its waters at 1 mol/L, each in the continuum. The etchant's waters are arranged as in a further search, for forms with fewer hydrogen bonds, whose softer vibrations lower the free energy. ", "cluster": {"centre": "Si2", "centre's_charge": 1.91, "centre's_neighbours": [{"atoms": "Si2–C5", "group": "CH₂(Si), which leaves", "length_ang": 1.829, "bond_order": 0.81, "charge": -1.15}, {"atoms": "Si2–O1", "group": "OH", "length_ang": 1.635, "bond_order": 0.77, "charge": -0.91, "hydrogen_bonds_accepted": 0, "angle_from_the_leaving_atom": 110}, {"atoms": "Si2–O3", "group": "OH", "length_ang": 1.635, "bond_order": 0.77, "charge": -0.91, "hydrogen_bonds_accepted": 0, "angle_from_the_leaving_atom": 109}, {"atoms": "Si2–F4", "group": "F", "length_ang": 1.624, "bond_order": 0.62, "charge": -0.59, "hydrogen_bonds_accepted": 0, "angle_from_the_leaving_atom": 110}], "highest_filled_eV": -11.272, "lowest_empty_eV": 0.721}, "etchant_with_its_waters": {"molecules": "H₂NO⁻ + 3 H₂O", "highest_filled_eV": -8.154, "imaginary_modes_counted_as_real_per_cm": ["20i"]}}, "mechanism": "associative: the centre takes a new group, and the bond breaks afterwards", "lowest_path_found": [{"point": "the reactants' complex", "molecules": "Si₂CH₆O₂F⁻ + H₃NO + 3 H₂O", "free_energy_at_25_C_kJ_per_mol": {"ωB97M-V": -27.3, "PBE0-D3(BJ)": -31.8, "r²SCAN-D4": -31.1, "LC-ωPBE-D3(BJ)": -25.0, "ωB97M-V in C-PCM": -31.0}, "energy_without_thermal_terms_by_ωB97M-V_kJ_per_mol": -100.9, "centre": "Si2", "centre's_charge": 1.84, "centre's_neighbours": [{"atoms": "Si2–C5", "group": "CH₂(Si), which leaves", "length_ang": 1.857, "bond_order": 0.75, "charge": -1.15}, {"atoms": "Si2–O1", "group": "OH", "length_ang": 1.648, "bond_order": 0.75, "charge": -0.96, "hydrogen_bonds_accepted": 0, "angle_from_the_leaving_atom": 109}, {"atoms": "Si2–O3", "group": "O", "length_ang": 1.594, "bond_order": 0.93, "charge": -1.03, "hydrogen_bonds_accepted": 3, "angle_from_the_leaving_atom": 116}, {"atoms": "Si2–F4", "group": "F", "length_ang": 1.647, "bond_order": 0.58, "charge": -0.61, "hydrogen_bonds_accepted": 0, "angle_from_the_leaving_atom": 105}]}, {"point": "saddle 1", "what": "Between the two ends of its descents, Si2–O11 forms, H24 moves from O7 to O3 and H26 moves from O11 to N8.", "unstable_mode_per_cm": "288i", "that_mode_mostly_changes": ["N8–H26", "O11–H26"], "free_energy_at_25_C_kJ_per_mol": {"ωB97M-V": 40.0, "PBE0-D3(BJ)": 35.6, "r²SCAN-D4": 28.6, "LC-ωPBE-D3(BJ)": 40.6, "ωB97M-V in C-PCM": 37.3}, "energy_without_thermal_terms_by_ωB97M-V_kJ_per_mol": -40.3, "centre": "Si2", "centre's_charge": 1.81, "centre's_neighbours": [{"atoms": "Si2–C5", "group": "CH₂(Si), which leaves", "length_ang": 1.87, "bond_order": 0.76, "charge": -1.11}, {"atoms": "Si2–O1", "group": "OH", "length_ang": 1.684, "bond_order": 0.68, "charge": -0.89, "hydrogen_bonds_accepted": 1, "angle_from_the_leaving_atom": 120}, {"atoms": "Si2–O3", "group": "OH", "length_ang": 1.639, "bond_order": 0.81, "charge": -0.96, "hydrogen_bonds_accepted": 0, "angle_from_the_leaving_atom": 121}, {"atoms": "Si2–F4", "group": "F", "length_ang": 1.693, "bond_order": 0.51, "charge": -0.65, "hydrogen_bonds_accepted": 0, "angle_from_the_leaving_atom": 95}, {"atoms": "Si2–O11", "group": "OH₂", "length_ang": 2.109, "bond_order": 0.3, "charge": -0.79, "hydrogen_bonds_accepted": 0, "angle_from_the_leaving_atom": 87}], "other_changing_bonds": [{"atoms": "O3–H24", "length_ang": 1.028, "bond_order": 0.65}, {"atoms": "O7–H24", "length_ang": 1.538, "bond_order": 0.2}, {"atoms": "N8–H26", "length_ang": 1.415, "bond_order": 0.33}, {"atoms": "O11–H26", "length_ang": 1.116, "bond_order": 0.53}]}, {"point": "intermediate 1", "what": "an adduct", "molecules": "Si₂CH₈O₃F⁻ + H₃NO + 2 H₂O", "free_energy_at_25_C_kJ_per_mol": {"ωB97M-V": -4.8, "PBE0-D3(BJ)": 1.4, "r²SCAN-D4": -1.3, "LC-ωPBE-D3(BJ)": 0.5, "ωB97M-V in C-PCM": -11.4}, "energy_without_thermal_terms_by_ωB97M-V_kJ_per_mol": -94.0, "centre": "Si2", "centre's_charge": 1.82, "centre's_neighbours": [{"atoms": "Si2–C5", "group": "CH₂(Si), which leaves", "length_ang": 1.883, "bond_order": 0.72, "charge": -1.12}, {"atoms": "Si2–O1", "group": "OH", "length_ang": 1.699, "bond_order": 0.68, "charge": -0.88, "hydrogen_bonds_accepted": 1, "angle_from_the_leaving_atom": 119}, {"atoms": "Si2–O3", "group": "OH", "length_ang": 1.698, "bond_order": 0.67, "charge": -0.88, "hydrogen_bonds_accepted": 1, "angle_from_the_leaving_atom": 120}, {"atoms": "Si2–F4", "group": "F", "length_ang": 1.785, "bond_order": 0.44, "charge": -0.68, "hydrogen_bonds_accepted": 0, "angle_from_the_leaving_atom": 91}, {"atoms": "Si2–O10", "group": "OH", "length_ang": 1.77, "bond_order": 0.54, "charge": -0.9, "hydrogen_bonds_accepted": 1, "angle_from_the_leaving_atom": 95}]}, {"point": "saddle 2", "what": "Between the two ends of its descents, Si2–O7 forms.", "unstable_mode_per_cm": "86i", "that_mode_mostly_changes": ["Si2–O7"], "free_energy_at_25_C_kJ_per_mol": {"ωB97M-V": 54.2, "PBE0-D3(BJ)": 68.9, "r²SCAN-D4": 57.0, "LC-ωPBE-D3(BJ)": 65.0, "ωB97M-V in C-PCM": 60.8}, "energy_without_thermal_terms_by_ωB97M-V_kJ_per_mol": -34.0, "centre": "Si2", "centre's_charge": 1.77, "centre's_neighbours": [{"atoms": "Si2–C5", "group": "CH₂(Si), which leaves", "length_ang": 1.92, "bond_order": 0.67, "charge": -1.11}, {"atoms": "Si2–O1", "group": "OH", "length_ang": 1.765, "bond_order": 0.57, "charge": -0.93, "hydrogen_bonds_accepted": 1, "angle_from_the_leaving_atom": 99}, {"atoms": "Si2–O3", "group": "OH", "length_ang": 1.746, "bond_order": 0.61, "charge": -0.95, "hydrogen_bonds_accepted": 0, "angle_from_the_leaving_atom": 98}, {"atoms": "Si2–F4", "group": "F", "length_ang": 1.776, "bond_order": 0.43, "charge": -0.61, "hydrogen_bonds_accepted": 1, "angle_from_the_leaving_atom": 95}, {"atoms": "Si2–O7", "group": "O(N)", "length_ang": 2.283, "bond_order": 0.24, "charge": -0.65, "hydrogen_bonds_accepted": 1, "angle_from_the_leaving_atom": 175}, {"atoms": "Si2–O11", "group": "OH", "length_ang": 1.753, "bond_order": 0.59, "charge": -0.97, "hydrogen_bonds_accepted": 0, "angle_from_the_leaving_atom": 98}]}, {"point": "intermediate 2", "what": "an adduct", "molecules": "Si₂CH₁₁NO₄F⁻ + 2 H₂O", "free_energy_at_25_C_kJ_per_mol": {"ωB97M-V": 46.7, "PBE0-D3(BJ)": 58.3, "r²SCAN-D4": 48.8, "LC-ωPBE-D3(BJ)": 52.3, "ωB97M-V in C-PCM": 47.6}, "energy_without_thermal_terms_by_ωB97M-V_kJ_per_mol": -45.0, "centre": "Si2", "centre's_charge": 1.75, "centre's_neighbours": [{"atoms": "Si2–C5", "group": "CH₂(Si), which leaves", "length_ang": 1.945, "bond_order": 0.66, "charge": -1.1}, {"atoms": "Si2–O1", "group": "OH", "length_ang": 1.797, "bond_order": 0.55, "charge": -0.93, "hydrogen_bonds_accepted": 1, "angle_from_the_leaving_atom": 175}, {"atoms": "Si2–O3", "group": "OH", "length_ang": 1.802, "bond_order": 0.51, "charge": -0.88, "hydrogen_bonds_accepted": 1, "angle_from_the_leaving_atom": 95}, {"atoms": "Si2–F4", "group": "F", "length_ang": 1.746, "bond_order": 0.46, "charge": -0.67, "hydrogen_bonds_accepted": 0, "angle_from_the_leaving_atom": 93}, {"atoms": "Si2–O7", "group": "O(N)", "length_ang": 1.91, "bond_order": 0.42, "charge": -0.66, "hydrogen_bonds_accepted": 0, "angle_from_the_leaving_atom": 86}, {"atoms": "Si2–O11", "group": "OH", "length_ang": 1.814, "bond_order": 0.53, "charge": -0.9, "hydrogen_bonds_accepted": 1, "angle_from_the_leaving_atom": 92}]}, {"point": "saddle 3", "what": "Between the two ends of its descents, Si2–C5 breaks and H26 moves from N8 to C5.", "unstable_mode_per_cm": "520i", "that_mode_mostly_changes": ["C5–H26", "N8–H26"], "free_energy_at_25_C_kJ_per_mol": {"ωB97M-V": 110.6, "PBE0-D3(BJ)": 113.8, "r²SCAN-D4": 102.3, "LC-ωPBE-D3(BJ)": 118.6, "ωB97M-V in C-PCM": 111.2}, "energy_without_thermal_terms_by_ωB97M-V_kJ_per_mol": 32.0, "centre": "Si2", "centre's_charge": 1.82, "centre's_neighbours": [{"atoms": "Si2–C5", "group": "CH₂(Si), which leaves", "length_ang": 2.543, "bond_order": 0.26, "charge": -1.14}, {"atoms": "Si2–O1", "group": "OH", "length_ang": 1.716, "bond_order": 0.62, "charge": -0.95, "hydrogen_bonds_accepted": 0, "angle_from_the_leaving_atom": 178}, {"atoms": "Si2–O3", "group": "OH", "length_ang": 1.755, "bond_order": 0.58, "charge": -0.88, "hydrogen_bonds_accepted": 1, "angle_from_the_leaving_atom": 85}, {"atoms": "Si2–F4", "group": "F", "length_ang": 1.718, "bond_order": 0.49, "charge": -0.65, "hydrogen_bonds_accepted": 0, "angle_from_the_leaving_atom": 83}, {"atoms": "Si2–O7", "group": "O(N)", "length_ang": 1.811, "bond_order": 0.51, "charge": -0.64, "hydrogen_bonds_accepted": 0, "angle_from_the_leaving_atom": 89}, {"atoms": "Si2–O11", "group": "OH", "length_ang": 1.744, "bond_order": 0.59, "charge": -0.89, "hydrogen_bonds_accepted": 1, "angle_from_the_leaving_atom": 84}], "other_changing_bonds": [{"atoms": "C5–H26", "length_ang": 1.561, "bond_order": 0.26}, {"atoms": "N8–H26", "length_ang": 1.152, "bond_order": 0.59}]}, {"point": "the products' complex", "molecules": "SiH₅NO₄F⁻ + SiCH₆ + 2 H₂O", "free_energy_at_25_C_kJ_per_mol": {"ωB97M-V": -97.1, "PBE0-D3(BJ)": -81.8, "r²SCAN-D4": -94.1, "LC-ωPBE-D3(BJ)": -87.6, "ωB97M-V in C-PCM": -97.8}, "energy_without_thermal_terms_by_ωB97M-V_kJ_per_mol": -181.1, "centre": "Si2", "centre's_charge": 1.9, "centre's_neighbours": [{"atoms": "Si2–C5", "group": "CH₃(Si), which leaves", "length_ang": 4.175, "bond_order": 0, "charge": -0.88}, {"atoms": "Si2–O1", "group": "OH", "length_ang": 1.69, "bond_order": 0.66, "charge": -0.89, "hydrogen_bonds_accepted": 1}, {"atoms": "Si2–O3", "group": "OH", "length_ang": 1.676, "bond_order": 0.71, "charge": -0.94, "hydrogen_bonds_accepted": 0}, {"atoms": "Si2–F4", "group": "F", "length_ang": 1.734, "bond_order": 0.48, "charge": -0.66, "hydrogen_bonds_accepted": 0}, {"atoms": "Si2–O7", "group": "O(N)", "length_ang": 1.79, "bond_order": 0.5, "charge": -0.65, "hydrogen_bonds_accepted": 1}, {"atoms": "Si2–O11", "group": "OH", "length_ang": 1.681, "bond_order": 0.69, "charge": -0.92, "hydrogen_bonds_accepted": 0}]}], "barrier": {"at_25_C_kJ_per_mol": {"ωB97M-V": 137.9, "PBE0-D3(BJ)": 145.7, "r²SCAN-D4": 133.4, "LC-ωPBE-D3(BJ)": 143.7, "ωB97M-V in C-PCM": 142.2}, "range_over_the_methods_kJ_per_mol": 12.3, "that_range_as_percent_of_ωB97M-V's_barrier": 9, "by_ωB97M-V_it_runs": "from the reactants' complex to saddle 3", "its_parts_by_ωB97M-V_kJ_per_mol": {"energy_in_a_vacuum": 149.5, "the_continuum": -16.6, "zero_point_energy": -5.4, "thermal_enthalpy": -4.4, "minus_T_times_entropy": 14.7}, "the_same_rise_by_the_structures'_B3LYP-D4_kJ_per_mol": 171.4}, "rates": [{"celsius": 25, "barrier_by_ωB97M-V_kJ_per_mol": 137.9, "log10_of_the_rate_per_second_with_1_mol_per_L_of_etchant": {"ωB97M-V": -11.4, "PBE0-D3(BJ)": -12.7, "r²SCAN-D4": -10.6, "LC-ωPBE-D3(BJ)": -12.4, "ωB97M-V in C-PCM": -12.1}, "log10_of_the_dilute_rate_constant_from_the_separate_reactants_by_ωB97M-V_L_per_mol_s": -6.6}, {"celsius": 80, "barrier_by_ωB97M-V_kJ_per_mol": 139.6, "log10_of_the_rate_per_second_with_1_mol_per_L_of_etchant": {"ωB97M-V": -7.8, "PBE0-D3(BJ)": -8.9, "r²SCAN-D4": -7.1, "LC-ωPBE-D3(BJ)": -8.6, "ωB97M-V in C-PCM": -8.4}}], "another_path": {"mechanism": "associative: the centre takes a new group, and the bond breaks afterwards", "points": ["the reactants' complex", {"point": "saddle 4", "what": "Between the two ends of its descents, Si2–O7 forms and H12 moves from N8 to O1.", "unstable_mode_per_cm": "47i", "that_mode_mostly_changes": ["Si2–O7"], "free_energy_at_25_C_kJ_per_mol": {"ωB97M-V": 17.8, "PBE0-D3(BJ)": 14.4, "r²SCAN-D4": 8.3, "LC-ωPBE-D3(BJ)": 21.3, "ωB97M-V in C-PCM": 12.6}, "energy_without_thermal_terms_by_ωB97M-V_kJ_per_mol": -62.0, "centre": "Si2", "centre's_charge": 1.86, "centre's_neighbours": [{"atoms": "Si2–C5", "group": "CH₂(Si), which leaves", "length_ang": 1.857, "bond_order": 0.75, "charge": -1.14}, {"atoms": "Si2–O1", "group": "OH", "length_ang": 1.633, "bond_order": 0.79, "charge": -0.96, "hydrogen_bonds_accepted": 0, "angle_from_the_leaving_atom": 118}, {"atoms": "Si2–O3", "group": "OH", "length_ang": 1.642, "bond_order": 0.77, "charge": -0.93, "hydrogen_bonds_accepted": 0, "angle_from_the_leaving_atom": 116}, {"atoms": "Si2–F4", "group": "F", "length_ang": 1.648, "bond_order": 0.57, "charge": -0.62, "hydrogen_bonds_accepted": 0, "angle_from_the_leaving_atom": 103}, {"atoms": "Si2–O7", "group": "O(N)", "length_ang": 2.701, "bond_order": 0.1, "charge": -0.64, "hydrogen_bonds_accepted": 2, "angle_from_the_leaving_atom": 80}], "other_changing_bonds": [{"atoms": "O1–H12", "length_ang": 1.028, "bond_order": 0.65}, {"atoms": "N8–H12", "length_ang": 1.595, "bond_order": 0.19}]}, {"point": "intermediate 3", "what": "an adduct", "molecules": "Si₂CH₉NO₃F⁻ + 3 H₂O", "free_energy_at_25_C_kJ_per_mol": {"ωB97M-V": -12.3, "PBE0-D3(BJ)": -4.8, "r²SCAN-D4": -9.9, "LC-ωPBE-D3(BJ)": -5.9, "ωB97M-V in C-PCM": -15.8}, "energy_without_thermal_terms_by_ωB97M-V_kJ_per_mol": -99.6, "centre": "Si2", "centre's_charge": 1.8, "centre's_neighbours": [{"atoms": "Si2–C5", "group": "CH₂(Si), which leaves", "length_ang": 1.88, "bond_order": 0.72, "charge": -1.12}, {"atoms": "Si2–O1", "group": "OH", "length_ang": 1.698, "bond_order": 0.68, "charge": -0.88, "hydrogen_bonds_accepted": 1, "angle_from_the_leaving_atom": 121}, {"atoms": "Si2–O3", "group": "OH", "length_ang": 1.691, "bond_order": 0.69, "charge": -0.92, "hydrogen_bonds_accepted": 0, "angle_from_the_leaving_atom": 121}, {"atoms": "Si2–F4", "group": "F", "length_ang": 1.763, "bond_order": 0.46, "charge": -0.67, "hydrogen_bonds_accepted": 0, "angle_from_the_leaving_atom": 92}, {"atoms": "Si2–O7", "group": "O(N)", "length_ang": 1.797, "bond_order": 0.5, "charge": -0.64, "hydrogen_bonds_accepted": 1, "angle_from_the_leaving_atom": 90}]}, {"point": "saddle 5", "what": "Between the two ends of its descents, Si2–C5 breaks and H12 moves from O1 to C5.", "unstable_mode_per_cm": "285i", "that_mode_mostly_changes": ["C5–H12"], "free_energy_at_25_C_kJ_per_mol": {"ωB97M-V": 114.2, "PBE0-D3(BJ)": 114.4, "r²SCAN-D4": 110.2, "LC-ωPBE-D3(BJ)": 130.7, "ωB97M-V in C-PCM": 106.8}, "energy_without_thermal_terms_by_ωB97M-V_kJ_per_mol": 41.2, "centre": "Si2", "centre's_charge": 1.94, "centre's_neighbours": [{"atoms": "Si2–C5", "group": "CH₂(Si), which leaves", "length_ang": 2.849, "bond_order": 0.14, "charge": -1.24}, {"atoms": "Si2–O1", "group": "OH", "length_ang": 1.638, "bond_order": 0.74, "charge": -0.91, "hydrogen_bonds_accepted": 1, "angle_from_the_leaving_atom": 72}, {"atoms": "Si2–O3", "group": "OH", "length_ang": 1.635, "bond_order": 0.77, "charge": -0.89, "hydrogen_bonds_accepted": 0, "angle_from_the_leaving_atom": 84}, {"atoms": "Si2–F4", "group": "F", "length_ang": 1.633, "bond_order": 0.58, "charge": -0.59, "hydrogen_bonds_accepted": 1, "angle_from_the_leaving_atom": 173}, {"atoms": "Si2–O7", "group": "O(N)", "length_ang": 1.654, "bond_order": 0.71, "charge": -0.66, "hydrogen_bonds_accepted": 0, "angle_from_the_leaving_atom": 86}], "other_changing_bonds": [{"atoms": "C5–H12", "length_ang": 1.913, "bond_order": 0.12}]}, "the products' complex"], "barrier_at_25_C_kJ_per_mol": {"ωB97M-V": 141.4, "PBE0-D3(BJ)": 146.3, "r²SCAN-D4": 141.3, "LC-ωPBE-D3(BJ)": 155.7, "ωB97M-V in C-PCM": 137.8}}, "a_third_path": {"mechanism": "direct: no adduct of the new group was found to lie on the path", "points": ["the reactants' complex", {"point": "saddle 6", "what": "Between the two ends of its descents, Si2–O7 forms, Si2–C5 breaks and H19 moves from N8 to C5.", "unstable_mode_per_cm": "487i", "that_mode_mostly_changes": ["C5–H19", "N8–H19"], "free_energy_at_25_C_kJ_per_mol": {"ωB97M-V": 119.6, "PBE0-D3(BJ)": 114.2, "r²SCAN-D4": 105.3, "LC-ωPBE-D3(BJ)": 125.0, "ωB97M-V in C-PCM": 118.6}, "energy_without_thermal_terms_by_ωB97M-V_kJ_per_mol": 52.6, "centre": "Si2", "centre's_charge": 1.83, "centre's_neighbours": [{"atoms": "Si2–C5", "group": "CH₂(Si), which leaves", "length_ang": 2.493, "bond_order": 0.29, "charge": -1.15}, {"atoms": "Si2–O1", "group": "O", "length_ang": 1.594, "bond_order": 0.91, "charge": -1.04, "hydrogen_bonds_accepted": 3, "angle_from_the_leaving_atom": 89}, {"atoms": "Si2–O3", "group": "OH", "length_ang": 1.669, "bond_order": 0.72, "charge": -0.91, "hydrogen_bonds_accepted": 0, "angle_from_the_leaving_atom": 81}, {"atoms": "Si2–F4", "group": "F", "length_ang": 1.688, "bond_order": 0.52, "charge": -0.64, "hydrogen_bonds_accepted": 0, "angle_from_the_leaving_atom": 170}, {"atoms": "Si2–O7", "group": "O(N)", "length_ang": 1.743, "bond_order": 0.6, "charge": -0.62, "hydrogen_bonds_accepted": 0, "angle_from_the_leaving_atom": 88}], "other_changing_bonds": [{"atoms": "C5–H19", "length_ang": 1.578, "bond_order": 0.24}, {"atoms": "N8–H19", "length_ang": 1.139, "bond_order": 0.6}]}, "the products' complex"], "barrier_at_25_C_kJ_per_mol": {"ωB97M-V": 146.8, "PBE0-D3(BJ)": 146.1, "r²SCAN-D4": 136.4, "LC-ωPBE-D3(BJ)": 150.0, "ωB97M-V in C-PCM": 149.6}}, "net_reaction": {"about": "That bond's reaction with the neutral reagent, between separate molecules in the continuum with no explicit water, each at 1 mol/L but for water, which is pure. Against eight measured equilibria, ωB97M-V's net reactions are 28 kJ/mol (109%) too favourable for the four in which HF replaces a borate's OH, and 6 (47%) off on average for the rest.", "smiles": "NO + O[Si](O)(F)C[SiH3] >> C[SiH3] + NO[Si](O)(O)F", "free_energy_at_25_C_kJ_per_mol": {"ωB97M-V": -75.2, "PBE0-D3(BJ)": -68.3, "r²SCAN-D4": -80.8, "LC-ωPBE-D3(BJ)": -66.7, "CCSD(T)": -78.0, "ωB97M-V in C-PCM": -78.6}, "energy_without_thermal_terms_by_ωB97M-V_kJ_per_mol": -74.7}, "other_saddles_or_held_points": {"about": "These are the structures' own B3LYP-D4 energies, with no thermal terms, above the reactants' complex. None is on the paths above.", "list": [{"between": ["intermediate 3", "intermediate 2"], "is_a_saddle": true, "energy_kJ_per_mol": 127.3, "changing_bonds_ang": ["Si–O 2.22", "N–H 1.13", "O–H 1.45", "O–H 1.50", "O–H 1.05"]}]}, "starts_in_the_search": 7509, "doubts": ["Some of these results are doubtful; see the notes after them."], "series": ["Si–CH₂SiH₃, with OH or F on the centre, in which what changes is the number of F groups on the centre", "Si(OH)₂F–CH₂SiH₃ with each etchant"], "structures_ang": {"the separate cluster": ["O 1.239 -0.969 -1.337", "Si 0.697 -0.942 0.206", "O -0.572 -1.939 0.470", "F 1.916 -1.478 1.137", "C 0.239 0.766 0.675", "Si -1.131 1.597 -0.307", "H 1.563 -1.793 -1.733", "H -0.510 -2.887 0.274", "H -0.060 0.757 1.738", "H 1.142 1.397 0.601", "H -0.752 1.716 -1.737", "H -1.381 2.959 0.229", "H -2.391 0.817 -0.216"], "the reactants' complex": ["O -1.207 1.854 0.487", "Si -1.488 0.433 -0.299", "O -0.566 -0.745 0.251", "F -3.060 0.067 0.027", "C -1.441 0.723 -2.132", "Si 0.100 1.517 -2.835", "O 0.644 -0.158 2.488", "N 0.460 1.255 2.582", "O 1.577 -1.797 -0.886", "O 3.080 -1.035 1.363", "O -1.568 -3.075 1.078", "H -0.612 1.755 1.292", "H 0.162 -0.421 1.637", "H -1.596 -0.245 -2.641", "H -2.296 1.366 -2.409", "H 1.323 0.748 -2.483", "H 0.270 2.901 -2.322", "H 0.030 1.589 -4.320", "H 0.103 1.430 3.526", "H 1.396 1.673 2.548", "H 0.743 -1.377 -0.516", "H 1.805 -1.255 -1.656", "H 2.656 -1.331 0.526", "H 2.320 -0.681 1.873", "H -1.214 -2.191 0.776", "H -1.621 -3.000 2.042"], "saddle 1": ["O 0.861 -0.774 1.000", "Si -0.403 -1.081 -0.070", "O -1.678 -0.050 -0.074", "F -1.098 -2.175 1.020", "C -0.177 -2.328 -1.444", "Si 1.428 -3.281 -1.361", "O -1.316 2.478 -0.294", "N 0.072 2.617 -0.565", "O 0.100 0.747 3.268", "O -1.608 2.700 2.265", "O 0.667 0.273 -1.283", "H 1.572 -0.235 0.624", "H -1.510 2.660 1.249", "H -0.235 -1.859 -2.440", "H -0.996 -3.065 -1.381", "H 2.605 -2.382 -1.490", "H 1.554 -4.012 -0.071", "H 1.514 -4.288 -2.454", "H 0.199 3.370 -1.251", "H 0.551 2.931 0.289", "H 0.355 0.207 2.490", "H -0.493 1.447 2.907", "H -1.359 3.602 2.515", "H -1.537 0.958 -0.223", "H 0.435 0.201 -2.220", "H 0.497 1.341 -1.006"], "intermediate 1": ["O 1.386 0.902 1.737", "Si -0.147 0.412 1.190", "O -0.837 1.086 -0.207", "F -0.848 1.776 2.103", "C -1.132 -0.823 2.216", "Si -2.794 -1.233 1.475", "O 1.270 -0.851 -2.386", "N 2.128 0.267 -2.620", "O -1.433 -0.048 -2.644", "O 0.600 -0.801 0.140", "O 3.283 1.348 -0.272", "H 1.339 1.635 2.368", "H 1.049 -0.811 -1.405", "H -0.577 -1.772 2.310", "H -1.310 -0.434 3.232", "H -3.542 -2.216 2.308", "H -3.651 -0.022 1.355", "H -2.659 -1.823 0.117", "H 1.585 0.934 -3.180", "H 2.861 0.976 -1.089", "H -1.312 0.365 -1.757", "H -0.545 -0.427 -2.804", "H 1.159 -1.426 0.621", "H -1.360 1.875 -0.008", "H 2.625 1.190 0.441", "H 2.864 -0.081 -3.241"], "saddle 2": ["O 1.862 -0.349 0.461", "Si 0.197 -0.932 0.473", "O -1.529 -1.032 0.715", "F -0.075 0.268 -0.809", "C 0.397 -2.425 -0.718", "Si 0.178 -2.082 -2.527", "O -0.130 0.929 1.754", "N 0.864 1.870 1.501", "O -0.488 2.891 -0.926", "O -2.451 2.056 1.103", "O 0.509 -1.767 1.982", "H 2.369 -0.796 1.153", "H -1.992 -0.223 0.456", "H 1.397 -2.875 -0.580", "H -0.332 -3.206 -0.437", "H 0.319 -3.321 -3.358", "H 1.190 -1.132 -3.067", "H -1.170 -1.541 -2.858", "H 1.163 2.350 2.360", "H 1.664 1.338 1.085", "H -0.338 1.922 -1.018", "H -0.058 3.295 -1.694", "H -2.175 2.556 0.317", "H -1.596 1.626 1.399", "H -0.320 -1.996 2.423", "H 0.546 2.576 0.810"], "intermediate 2": ["O 1.344 1.685 0.580", "Si 0.780 0.354 -0.486", "O -0.702 1.336 -0.782", "F 1.532 1.082 -1.884", "C 0.162 -1.191 -1.495", "Si -1.479 -1.010 -2.336", "O -0.141 -0.412 1.001", "N -0.414 0.475 2.040", "O 2.659 -1.060 2.558", "O -2.800 1.405 0.778", "O 2.320 -0.484 -0.024", "H 2.265 1.541 0.835", "H -0.487 2.173 -1.215", "H 0.102 -2.081 -0.844", "H 0.906 -1.436 -2.275", "H -2.615 -0.811 -1.394", "H -1.520 0.086 -3.343", "H -1.840 -2.246 -3.107", "H -1.387 0.834 1.947", "H -0.289 0.013 2.949", "H 2.493 -0.858 1.591", "H 1.819 -1.420 2.877", "H -2.044 1.387 0.112", "H -3.371 0.665 0.524", "H 2.443 -1.294 -0.535", "H 0.265 1.267 1.930"], "saddle 3": ["O -1.130 -2.624 -1.150", "Si -0.684 -0.991 -0.864", "O -1.531 -0.820 0.663", "F -2.015 -0.261 -1.669", "C 0.019 1.426 -0.503", "Si -0.718 2.429 0.854", "O 0.790 -1.508 0.053", "N 1.391 -0.496 0.798", "O 2.849 -0.085 -2.194", "O -0.393 -0.979 3.074", "O 0.278 -0.869 -2.313", "H -1.666 -2.973 -0.426", "H -0.885 -0.945 2.207", "H 0.991 1.853 -0.819", "H -0.639 1.512 -1.379", "H -2.159 2.097 1.065", "H -0.682 3.918 0.681", "H -0.038 2.185 2.164", "H 1.175 -0.624 1.800", "H 2.404 -0.496 0.634", "H 1.891 -0.354 -2.223", "H 2.844 0.761 -1.722", "H -0.447 -1.903 3.357", "H -2.302 -0.239 0.600", "H -0.202 -0.436 -3.033", "H 0.860 0.421 0.345"], "the products' complex": ["O -0.183 0.858 -1.115", "Si -1.321 -0.390 -1.065", "O -2.733 -0.165 -1.940", "F -0.601 -1.137 -2.454", "C 2.561 -1.914 -0.879", "Si 2.809 -0.655 0.478", "O -2.037 0.290 0.429", "N -2.937 1.383 0.234", "O -0.707 0.770 2.681", "O 0.259 2.742 0.848", "O -0.996 -1.758 -0.145", "H 0.434 0.797 -1.857", "H -0.002 2.201 1.621", "H 2.420 -2.920 -0.451", "H 1.676 -1.669 -1.486", "H 1.682 -0.659 1.445", "H 4.052 -0.952 1.243", "H 2.943 0.719 -0.073", "H 3.440 -1.942 -1.543", "H -3.581 1.344 1.029", "H -3.299 0.456 -1.434", "H 0.032 0.148 2.751", "H 0.124 2.116 0.099", "H -1.185 0.501 1.846", "H -0.460 -2.407 -0.621", "H -2.390 2.242 0.359"], "saddle 4": ["O 2.139 -1.057 -1.079", "Si 1.944 0.491 -0.600", "O 2.291 0.824 0.971", "F 3.269 1.176 -1.301", "C 0.539 1.455 -1.337", "Si -0.245 0.720 -2.869", "O -0.158 -0.835 0.459", "N 0.087 -2.166 0.025", "O -2.057 1.175 2.804", "O -2.567 0.049 0.272", "O 0.456 -0.119 2.778", "H 1.412 -1.696 -0.730", "H 1.685 0.507 1.681", "H 0.910 2.463 -1.596", "H -0.252 1.582 -0.582", "H -0.813 -0.627 -2.616", "H -1.346 1.589 -3.368", "H 0.754 0.594 -3.965", "H -1.180 0.755 2.939", "H -0.715 -2.469 -0.539", "H 0.104 -2.782 0.845", "H -2.339 0.823 1.929", "H -1.628 -0.357 0.306", "H -3.176 -0.701 0.334", "H 0.716 -0.845 3.364", "H 0.170 -0.551 1.875"], "intermediate 3": ["O -1.889 0.232 -0.982", "Si -0.580 -0.848 -1.004", "O -0.807 -2.378 -0.322", "F -1.138 -1.470 -2.556", "C 1.084 -0.357 -1.730", "Si 2.364 -1.711 -1.655", "O -0.058 -0.221 0.597", "N -0.956 -0.318 1.701", "O 1.025 2.191 1.091", "O 0.048 1.346 3.650", "O -1.452 2.859 -0.160", "H -2.474 0.143 -1.748", "H -1.169 -3.019 -0.950", "H 0.960 -0.078 -2.789", "H 1.502 0.514 -1.201", "H 2.661 -2.107 -0.253", "H 3.650 -1.284 -2.274", "H 1.915 -2.931 -2.381", "H -1.872 0.010 1.373", "H -1.074 -1.318 1.899", "H 0.723 1.285 0.814", "H 0.830 2.179 2.050", "H -0.692 1.866 3.996", "H -0.368 0.702 2.996", "H -1.643 1.942 -0.462", "H -0.590 2.771 0.300"], "saddle 5": ["O -0.710 0.478 -0.840", "Si 0.922 0.358 -0.934", "O 1.836 1.689 -1.186", "F 1.133 -0.333 -2.397", "C 0.257 1.668 1.508", "Si -0.112 3.440 1.305", "O 1.640 -0.787 0.021", "N 1.016 -1.302 1.206", "O -0.622 -2.455 -3.445", "O -2.208 -1.866 -1.237", "O -0.769 -3.318 0.609", "H -0.761 0.947 0.057", "H -1.240 -2.299 -2.691", "H 1.298 1.546 1.861", "H -0.408 1.219 2.271", "H 0.831 4.055 0.311", "H -1.486 3.681 0.762", "H -0.027 4.368 2.490", "H 1.811 -1.613 1.773", "H 0.632 -0.475 1.688", "H 0.088 -1.813 -3.284", "H -0.123 -2.593 0.865", "H -1.776 -2.437 -0.556", "H 1.807 2.366 -0.492", "H -1.241 -3.534 1.427", "H -1.790 -0.990 -1.092"], "saddle 6": ["O 0.660 0.547 -1.260", "Si 0.900 -0.830 -0.494", "O 2.111 -1.067 0.629", "F 1.675 -1.752 -1.678", "C -0.215 0.158 1.504", "Si -0.361 -0.611 3.175", "O -0.420 -1.964 -0.596", "N -1.615 -1.565 -0.005", "O -1.924 0.620 -1.947", "O 1.004 2.973 -0.293", "O 1.573 0.879 -3.720", "H 1.169 1.713 -4.001", "H 2.871 -1.548 0.267", "H -1.004 0.922 1.361", "H 0.735 0.711 1.477", "H -1.610 -1.426 3.291", "H 0.769 -1.542 3.459", "H -0.403 0.335 4.336", "H -1.199 -0.813 0.742", "H -2.205 -1.086 -0.706", "H -0.955 0.667 -1.700", "H -2.337 1.360 -1.479", "H 0.762 2.933 0.643", "H 0.871 2.033 -0.624", "H 1.232 0.735 -2.785", "H -2.084 -2.381 0.404"]}, "notes_on_the_results": {"doubts": ["The structures' own method gives a barrier 34 kJ/mol higher, so ωB97M-V's own saddle may lie elsewhere."]}, "run_times": ["search by a learned potential (OrbMol-v2) plus a model of solvation (26 atoms): 844 s on 32 vCPUs (AMD EPYC).", "convergence of saddles, with the descents to their ends, by B3LYP-D4 in C-PCM water, in PySCF, 7 runs (26 atoms): 486 to 903 s each on 8 vCPUs (AMD EPYC, Intel Xeon).", "relaxation of the lowest candidates by B3LYP-D4 in C-PCM water, in PySCF, 5 runs (26 atoms): 395 to 533 s each on 8 vCPUs (AMD EPYC, Intel Xeon).", "vibrations by B3LYP-D4 in C-PCM water, in PySCF, 11 runs (26 atoms): 573 to 1,102 s each on 16 vCPUs (AMD EPYC, Intel Xeon).", "def2-TZVPD single points in PySCF, in four functionals in SMD water, and in ωB97M-V also in C-PCM and a vacuum, 16 runs (5 to 26 atoms): 28 to 1,203 s each on 4 vCPUs (AMD EPYC, Intel Xeon).", "search by a learned potential (OrbMol-v2) plus a model of solvation, 2 runs (13 atoms): 39 to 217 s each on 16 vCPUs (AMD EPYC).", "relaxation of the lowest candidates by B3LYP-D4 in C-PCM water, in PySCF, 5 runs (5 to 13 atoms): 22 to 165 s each on 4 vCPUs (AMD EPYC, Intel Xeon).", "vibrations by B3LYP-D4 in C-PCM water, in PySCF, 5 runs (5 to 13 atoms): 15 to 311 s each on 4 vCPUs (AMD EPYC, Intel Xeon).", "search by a learned potential (OrbMol-v2) plus a model of solvation, 3 runs (5 to 10 atoms): 21 to 195 s each on 4 vCPUs (AMD EPYC, Intel Xeon)."]}